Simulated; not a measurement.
{"formula": "BaPt3GaSi", "space_group": "Cmcm", "property": "plasma frequency and Fermi velocity", "method": {"name": "r²SCAN", "program": "The DFT code and BoltzTraP2 26.3.1", "known_error": "In our tests on 28 metals, its plasma frequencies missed the measured ones by 13% in the median and were mostly too high, most of all in the magnets Fe and FeSn, at 1.7 and 2.6 times the measured."}, "notes": ["BoltzTraP2 interpolated the bands from 352 irreducible k-points. The sums over the Fermi surface are at 300 K, without spin–orbit coupling. The plasma frequency is Drude's, unscreened. All electrons are taken to have one mean free path λ, which isn't calculated. Correlations that make electrons heavier are left out."], "values": {"plasma_frequency_eV": 4.36, "rms_fermi_velocity_1e5_m_per_s": 7.33, "resistivity_times_mean_free_path_1e-16_ohm_m2": 20.6, "lowest_plasma_frequency_eV": 2.28, "highest_plasma_frequency_eV": 5.81, "resistivity_times_mean_free_path_along_best_axis_1e-16_ohm_m2": 13.2, "resistivity_times_mean_free_path_along_worst_axis_1e-16_ohm_m2": 56.3}, "structure": {"cell": {"a": 5.818, "b": 14.162, "c": 6.445}, "sites": [["Ba", "4c", 0, 0.2503, 0.25], ["Pt", "4c", 0, 0.7347, 0.25], ["Pt", "8e", 0.2523, 0, 0], ["Ga", "4c", 0, 0.9092, 0.25], ["Si", "4c", 0, 0.5707, 0.25]], "relaxed_in": "r²SCAN", "starting_structure": "a calculated one from the Alexandria database"}, "ground_state": {"method": "r²SCAN", "program": "dft", "energy_above_hull_meV_per_atom": 77, "magnetic_order": "none"}, "notes_on_the_results": {"notes": ["The plasma frequency is 5.81 eV along c, 4.25 along b and 2.28 along a, with a root mean square of 4.36. On their own k-mesh, these sums have 0.30 states per eV and atom at the Fermi level.", "The resistivity times λ is 13.2 × 10⁻¹⁶ Ω m² along c, 19.3 along b and 56.3 along a, with a harmonic mean of 20.6."]}, "run_times": {"this_property": ["r²SCAN single point with band energies, 5 runs (12 atoms, 160 k-points): from 14 s (bands at 70 k-points) to 27 s (bands at 144 k-points) on 16 vCPUs, summing to 99 s.", "BoltzTraP2, band interpolation and Boltzmann transport, 3 runs (12 atoms, 6 bands): from 6 s (70 irreducible k-points) to 8 s (352 irreducible k-points) on 4 vCPUs (AMD EPYC), summing to 20 s.", "Together these used 28 vCPU-minutes."]}}